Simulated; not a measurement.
{"kind": "the pinning of a ferroelectric domain wall by a point defect", "material": "AlN", "phase": "wurtzite (P6₃mc), whose non-polar parent has flat hexagonal layers. That phase is assumed, and needn't be the stable one, nor switch in practice", "condition": "on its own relaxed lattice", "wall": "180° wall on (10-10), the zigzag inversion boundary IDB*", "defect": "Sc in place of Al paired with a vacancy of N, with a charge of +1", "site": "at (0.333, 0.667, 0) and (−0.333, 0.333, 0) of the non-polar parent's cell", "method": "Plane-wave PAW DFT at 0 K, with no applied field and no zero-point energy, in our DFT code, whose builds are named with the runs below. The main method is r²SCAN+rVV10, on whose forces the structures were relaxed. The periodic cell has 432 sites and two walls, and is 24 Å long. Its vectors are held at the clean cell's, midway through a step. The defect repeats every 12.4 Å along the wall, one to 185 Å², and every energy is for that area. A uniform background balances its charge, with no correction. Its images make a charged sheet, whose field can attract a wall that is more polarisable than a domain. One wall was put at 4 places, 2.7 Å apart. At each, the defect began on its own site, wherever the switching had carried that, and its diffusion wasn't searched. Deep in a domain the defect lies 8.1 Å or more from either wall. Each time DFT relaxed it, the learned potential PET-MAD then relaxed 11 shaken copies, and DFT tried the lowest other forms that it found, and those from the wall's other places, if any. A wall's stated distance leaves out any slide or lean of under a fifth of a step. At its lowest place, the host's moves and any empty site count from a clean cell whose wall lies only about there, which can shift them by 0.1 Å or more. A climbing elastic band joins each place to the next. It began on the clean wall's path, and on another too where PET-MAD found a lower one from other orders of the moving rows. The wall was held flat, so that all the rows of atoms in one plane reverse together, and PET-MAD proposed the band's steps. A wall that moves row by row meets lower barriers. The values in r²SCAN, PBEsol, LDA and HSE06 are single points on the main method's structures, stretched to each one's own lattice, which tend to agree better than separate relaxations would. Our DFT code's energies are on a shifted 2×2×1 k-mesh, at a cutoff of 540 eV (510 in HSE06). Its search for lower electronic states was on for each of those points. They began as closed shells, and all of the main method's were also tested with spin.", "numerical_checks": "For 55 cases in AlN, GaN and ZnO, a cell of 1.5 or 2 times the area, with longer columns, changed 54 bindings by 0.012 eV on average (7% of their mean size, and 0.15 eV at most, though some under 0.04 eV rose by half or more), and one by 0.22 eV, or 46% (GaN's N vacancy with a charge of +3, which took another form in the wider cell). But the barrier through the defect, less the clean wall's, fell in 46 of the 47 that have one, on average by about 100% of its mean size, and in nine enough to change its sign. For three defects in PbTiO₃, at 2.25 times the area, those two changes were 27% and 87%. For six at HfO₂'s Pbca wall, at twice the area, they were 7% and 104%, and for a charged vacancy the second changed sign. At another of HfO₂'s (010) walls three bindings fell by 8 to 38%, most for a charged vacancy that had held the wall partway through a step. So barriers, and such bindings, hold only for the cell that is named. Other walls of fluorites, and the niobates, hadn't been compared so. In 16 cases VASP's bindings on the same structures differed by 4% on average. Three times as many shaken copies changed none of 15 defects in AlN, HfO₂ and PbTiO₃ by over 1 meV, but shakes can miss a lower form altogether. Only fluorites can have had such starts, and the method says if they did. ", "series": ["The 180° wall on (10-10), the zigzag inversion boundary IDB*, in AlN, on its own relaxed lattice, with a defect at (0.333, 0.667, 0) and (−0.333, 0.333, 0) of the non-polar parent's cell, in a supercell of 432 sites, changing the defect", "The 180° wall on (10-10), the zigzag inversion boundary IDB*, in AlN, with Sc in place of Al paired with a vacancy of N, with a charge of +1, at (0.333, 0.667, 0) and (−0.333, 0.333, 0) of the non-polar parent's cell, changing the cell's width"], "lab_check": "No measured barrier or binding energy was found, nor any directly measured wall energy, so those are unchecked. The main method met five of six marks on walls' structure and gap, which were set beforehand. At GaN's (10-10) wall one domain's Ga layers lie 7.5 pm along c from the other's N layers, against a measured 8 ± 1 (7% less), and the wall expands by 4.7 pm, against 0 ± 4, which is the miss (1.7% of the planes' spacing; Labat et al., doi:10.1021/acsnano.5b03857). That plane is lower than (11-20), as is seen. The gap there is unchanged within 0.4%, where luminescence suggests a fall of 0.55% (arXiv:1607.04036). That met its mark only barely, so small changes of a gap shouldn't be trusted. In GaN with 31% Sc, the steps between facing columns are 2% larger for the metals, and 15% smaller for N, than those imaged in a film that its authors modelled at that share (arXiv:2312.08645).", "doubts": ["Some of these results are doubtful; see the notes after them."], "frame": "The wall lies in the xy plane, with the domain A above it and B below, and a step moves it upwards, so that B grows. From the non-polar parent, A's cations are shifted against its anions towards +x, and B's towards −x, and at a 90° wall both towards +z as well. A row is a line of atoms along x.", "meanings": "The binding energy is how far the lowest of the wall's places lies below the defect deep in the domain that it prefers. It's about zero or negative for a defect that repels the wall. The highest climb is the largest rise from any place to a later one as the wall passes, where steps beyond those calculated are taken to have the clean barrier.", "binding_energy_eV": {"r²SCAN+rVV10": 0.344, "r²SCAN": 0.333, "PBEsol": 0.329, "LDA": 0.341, "HSE06": 0.347}, "energy_deep_in_B_less_that_deep_in_A_eV": {"r²SCAN+rVV10": 0.0, "r²SCAN": 0.0, "PBEsol": 0.0, "LDA": 0.0, "HSE06": 0.0}, "clean_wall's_barrier_eV": {"r²SCAN+rVV10": 6.034, "r²SCAN": 6.017, "PBEsol": 5.594, "LDA": 5.791, "HSE06": 5.947}, "highest_climb_to_pass_the_defect_upwards_and_downwards_eV": {"r²SCAN+rVV10": [6.384, 6.378], "r²SCAN": [6.354, 6.35], "PBEsol": [5.929, 5.922], "LDA": [6.139, 6.132], "HSE06": [6.297, 6.294]}, "agreement": "The methods agree on the sign of the defect's binding energy to the wall, and span 5% of the largest value. The methods agree on the sign of the highest climb to pass the defect, in the harder direction, less the clean wall's barrier, and span 4% of the largest value.", "as_the_wall_passes": {"states": ["defect deep in A", "wall 2.7 Å below the pair's middle", "top of band 1", "wall 0.0 Å below the pair's middle", "top of band 2", "wall 2.7 Å above the pair's middle", "top of band 3", "wall 5.4 Å above the pair's middle", "defect deep in B"], "energies_eV": {"r²SCAN+rVV10": [0.0, 0.034, 5.304, -0.344, 5.724, 0.04, 6.039, 0.001, 0.0], "r²SCAN": [0.0, 0.04, 5.302, -0.333, 5.717, 0.039, 6.021, 0.001, 0.0], "PBEsol": [0.0, 0.023, 4.908, -0.329, 5.255, 0.02, 5.6, 0.001, 0.0], "LDA": [0.0, 0.021, 5.081, -0.341, 5.433, 0.023, 5.798, 0.002, 0.0], "HSE06": [0.0, 0.046, 5.246, -0.347, 5.639, 0.029, 5.951, 0.001, 0.0]}}, "in_r²SCAN+rVV10": {"clean_wall_energy_mJ_per_m2": 257, "single_domain": {"lattice_Å": {"a": 3.104, "c": 4.973}, "change_of_polarisation_as_the_wall_passes_by_Berry_phases_µC_per_cm2": 269.7}, "deep_in_A": {"Sc in place of Al": {"distances_to_the_nearest_counter_ions_Å": [2.02, 2.02, 2.06, 2.87, 3.56], "Bader_charge": 1.79}, "a vacancy of N": {"distances_of_the_nearest_counter_ions_from_the_empty_site_Å": [1.79, 1.95, 1.95, 2.0, 3.11]}, "from_the_first_part_to_the_second_Å": [-0.48, 0.0, -1.72], "furthest_move_of_a_host_atom": "N, by 0.12 Å"}, "deep_in_B": {"Sc in place of Al": {"distances_to_the_nearest_counter_ions_Å": [2.02, 2.02, 2.06, 2.87, 3.56], "Bader_charge": 1.79}, "a vacancy of N": {"distances_of_the_nearest_counter_ions_from_the_empty_site_Å": [1.79, 1.95, 1.95, 2.0, 3.11]}, "from_the_first_part_to_the_second_Å": [0.48, 0.0, -1.72], "furthest_move_of_a_host_atom": "N, by 0.13 Å"}, "at_the_lowest_of_the_wall's_places": {"Sc in place of Al": {"distances_to_the_nearest_counter_ions_Å": [2.01, 2.01, 2.12, 2.7, 3.54], "Bader_charge": 1.8}, "a vacancy of N": {"distances_of_the_nearest_counter_ions_from_the_empty_site_Å": [1.77, 1.89, 1.89, 2.17, 3.05]}, "from_the_first_part_to_the_second_Å": [0.14, 0.0, -1.76], "furthest_move_of_a_host_atom": "Al, by 0.25 Å"}}, "from_the_last_filled_level_to_the_first_empty_one_on_the_k-mesh_deep_in_A_deep_in_B_and_at_the_lowest_place_eV": {"about": "The charged sheet bends the bands across this cell, which can narrow these by 1 eV or more, and in a squat cell its images can widen them. So they're neither the crystal's gap nor a lone defect's level.", "r²SCAN+rVV10": [3.18, 3.18, 3.05], "HSE06": [3.81, 3.81, 3.75], "with_the_walls_and_no_defect": {"r²SCAN+rVV10": 5.18, "HSE06": 5.93}}, "structure_in_r²SCAN+rVV10": {"about": "The atoms within 3.9 Å of the first-named part of the defect at the lowest of the wall's places, in Å from it.", "atoms": ["Sc 0.000 0.000 0.000", "N -0.388 1.663 1.058", "N -0.388 -1.663 1.058", "N 2.118 0.000 0.047", "N -2.700 0.000 0.096", "Al 2.308 0.000 -1.779", "Al -2.266 1.603 1.020", "Al -2.266 -1.603 1.020", "Al -0.431 1.547 -2.688", "Al -0.431 -1.548 -2.688", "Al 0.240 3.141 0.134", "Al 0.240 -3.141 0.134", "Al 0.245 -1.568 2.819", "Al 0.245 1.568 2.819", "Al 2.713 1.556 0.973", "Al 2.713 -1.556 0.973", "Al -2.910 0.000 -1.791", "N 0.142 3.066 -1.758", "N 0.142 -3.066 -1.758", "N -0.349 0.000 3.678", "N 2.153 3.111 0.108", "N 2.153 -3.112 0.108", "N 2.139 -1.548 2.769", "N 2.139 1.548 2.769", "N -2.313 1.549 -2.644", "N -2.313 -1.550 -2.644"]}, "notes_on_the_results": {"doubts": ["Band 1 didn't fully converge, and the largest force at its top is 0.01 eV/Å."]}, "run_times": ["r²SCAN+rVV10 relaxation of the unit cell in our DFT code, with starts or steps proposed by the learned potential PET-MAD, and its Berry phases (4 atoms): 26 s on 8 vCPUs (AMD EPYC).", "r²SCAN+rVV10 relaxations and elastic bands of a clean wall in our DFT code, with starts or steps proposed by the learned potential PET-MAD (36 atoms): 259 s on 8 vCPUs (AMD EPYC).", "r²SCAN+rVV10 single points in our DFT code, with a search for lower electronic states (36 atoms): 39 s on 8 vCPUs (AMD EPYC).", "r²SCAN+rVV10 relaxations and elastic bands of the clean wall in the defect's cell, in our DFT code, with starts or steps proposed by the learned potential PET-MAD (432 atoms): 4,038 s on 32 vCPUs (AMD EPYC).", "r²SCAN+rVV10 relaxations of the defect with the wall at one place, in our DFT code, with starts or steps proposed by the learned potential PET-MAD, 6 runs (431 atoms): 349 to 944 s each on 16 vCPUs (AMD EPYC 9755, AMD EPYC 9R45, Intel Xeon, Intel Xeon 6975P-C).", "r²SCAN+rVV10 relaxations in our DFT code, where the defect's forms at the wall's places differed, from each other's: 6 s on 16 vCPUs (AMD EPYC).", "r²SCAN+rVV10 elastic bands of one step of the wall, in our DFT code, with starts or steps proposed by the learned potential PET-MAD, 3 runs (431 atoms): 6,456 to 10,011 s each on 16 vCPUs (AMD EPYC).", "r²SCAN+rVV10 single points in our DFT code, with a search for lower electronic states, 2 runs (431 to 432 atoms): 626 to 7,408 s each on 16 vCPUs (AMD EPYC).", "r²SCAN relaxation of the unit cell in our DFT code, with starts or steps proposed by the learned potential PET-MAD, and its Berry phases (4 atoms): 22 s on 8 vCPUs (AMD EPYC).", "r²SCAN single points in our DFT code, with a search for lower electronic states, 2 runs (431 to 432 atoms): 438 to 5,046 s each on 16 vCPUs (AMD EPYC, Intel Xeon).", "PBEsol relaxation of the unit cell in our DFT code, with starts or steps proposed by the learned potential PET-MAD, and its Berry phases (4 atoms): 20 s on 8 vCPUs (AMD EPYC).", "PBEsol single points in our DFT code, with a search for lower electronic states, 2 runs (431 to 432 atoms): 320 to 1,456 s each on 16 vCPUs (AMD EPYC, Intel Xeon).", "LDA relaxation of the unit cell in our DFT code, with starts or steps proposed by the learned potential PET-MAD, and its Berry phases (4 atoms): 17 s on 8 vCPUs (AMD EPYC).", "LDA single points in our DFT code, with a search for lower electronic states, 2 runs (431 to 432 atoms): 318 to 1,263 s each on 16 vCPUs (AMD EPYC, Intel Xeon).", "HSE06 relaxation of the unit cell in our DFT code, with starts or steps proposed by the learned potential PET-MAD (4 atoms): 19 s on 8 vCPUs (AMD EPYC).", "HSE06 single points in our DFT code, with a search for lower electronic states (432 atoms): 184 s on one H200.", "HSE06 single points in our DFT code, with a search for lower electronic states (431 atoms): 350 s on one H100."]}